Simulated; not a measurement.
{"formula": "Sc2ZrNiAg2Al3", "space_group": "Amm2", "property": "relaxed structure and formation energy", "method": {"name": "r²SCAN", "program": "dft", "known_error": "On alloys and other crystals with few anions or none in our tests, it missed measured formation enthalpies by 0.05 eV per atom and volumes by 1.5% on average. Its competing phases and elements may have used any of our builds. Put on one zero, their energies agreed within 0.13 meV per atom in nine of ten, but about one magnetic run in fifty ended in another state."}, "notes": ["DFT took every step of the relaxation. No distortion of lower symmetry was looked for, except any that an order of spins or orbitals brings, so the crystal may be unstable against one.", "The hull is built from a list of measured and predicted phases of these elements, in the same method. Most of those were relaxed by a learned potential and then loosely by DFT, which in a few left the potential's cell as it was.", "In our tests the cohesive energies of 22 transition metals missed by 0.4 eV per atom on average, and a compound carries its elements' errors in proportion.", "The states at the Fermi level are averaged over about 0.1 eV.", "A label such as Al1 counts that element's sites, in the structure's order.", "Our list of phases has no other structure of this formula, so none was compared."], "caution": "Some of these results are doubtful; see the notes after them.", "structure": {"cell": {"a": 3.94, "b": 12.002, "c": 6.765}, "sites": [["Sc", "4d", 0, 0.1959, 0], ["Zr", "2a", 0, 0, 0.4078], ["Ni", "2a", 0, 0, 0.8058], ["Ag", "4e", 0.5, 0.1702, 0.3042], ["Al", "2b", 0.5, 0, 0.0401], ["Al", "4e", 0.5, 0.1135, 0.6878]], "relaxed_in": "r²SCAN", "before_relaxation": {"source": "a calculated one from the Open Quantum Materials Database", "space_group": "Amm2", "cell": {"a": 3.937, "b": 12.085, "c": 6.824}, "sites": [["Sc", "4d", 0, 0.1954, 0], ["Zr", "2a", 0, 0, 0.41], ["Ni", "2a", 0, 0, 0.8078], ["Ag", "4e", 0.5, 0.1704, 0.3044], ["Al", "2b", 0.5, 0, 0.0431], ["Al", "4e", 0.5, 0.1143, 0.6874]]}}, "values": {"formation_energy_eV_per_atom": -0.468, "energy_above_hull_meV_per_atom": 55, "cohesive_energy_eV_per_atom": 4.35, "band_gap_eV": 0.0, "states_at_fermi_level_per_eV_per_atom": 0.58, "unenhanced_sommerfeld_coefficient_mJ_per_K2_per_mol_of_atoms": 1.36, "density_g_per_cm3": 5.57, "volume_Å3_per_atom": 17.77, "magnetic_order": "none", "dimensions_of_bonding": 3, "is_polar": true, "nearest_neighbours_Å": {"Ni–Al": 2.52, "Ag–Al": 2.68, "Sc–Ni": 2.69, "Zr–Ni": 2.69}, "neighbours": {"Sc": "1 Ni at 2.69 Å, 4 Ag at 2.87 Å, 6 Al (2 at 3.05, 2 at 3.08 and 2 at 3.28 Å), 2 Sc at 3.62 Å and 2 Zr at 3.62 and 3.70 Å", "Zr": "1 Ni at 2.69 Å, 4 Ag at 2.92 Å, 6 Al (4 at 3.05 and 2 at 3.17 Å) and 4 Sc (2 at 3.62 and 2 at 3.70 Å)", "Ni": "6 Al (4 at 2.52 and 2 at 2.53 Å), 1 Zr at 2.69 Å and 2 Sc at 2.69 Å", "Ag": "3 Al (1 at 2.68 and 2 at 2.71 Å), 4 Sc at 2.87 Å and 2 Zr at 2.92 Å", "Al1": "2 Ni at 2.53 Å, 2 Ag at 2.71 Å, 2 Al at 2.75 Å, 4 Sc at 3.08 Å and 2 Zr at 3.17 Å", "Al2": "2 Ni at 2.52 Å, 2 Ag at 2.68 and 2.71 Å, 2 Al at 2.72 and 2.75 Å, 4 Sc (2 at 3.05 and 2 at 3.28 Å) and 2 Zr at 3.05 Å"}, "shortest_distances_of_other_pairs_Å": {"Ag–Ag": 3.89, "Zr–Zr": 3.94, "Ni–Ni": 3.94}, "lowest_mixture_of_other_formulas": [{"formula": "ScNiAl2", "space_group": "Cmcm", "share_of_atoms": 0.444, "formation_energy_eV_per_atom": -0.686, "structure_is_from": "the Materials Project"}, {"formula": "ScAg2", "space_group": "I4/mmm", "share_of_atoms": 0.333, "formation_energy_eV_per_atom": -0.292, "structure_is_from": "the Materials Project"}, {"formula": "Zr6Al7", "space_group": "R-3m", "share_of_atoms": 0.144, "formation_energy_eV_per_atom": -0.558, "structure_is_by_analogy": true}, {"formula": "Zr4Al3", "space_group": "P6/mmm", "share_of_atoms": 0.078, "formation_energy_eV_per_atom": -0.512, "structure_is_from": "the Materials Project"}], "energy_above_that_mixture_meV_per_atom": 55}, "notes_on_the_results": {"notes": ["Started from a learned potential's guess instead, DFT relaxes the crystal into another form, which isn't clearly lower.", "The formation energy is relative to hcp Sc (ferromagnetic in r²SCAN, unlike the real metal; the moments lower that metal by about 40 meV per Sc atom), ω-Zr (lower in r²SCAN than its usual form), ferromagnetic fcc Ni, fcc Ag and fcc Al.", "No lower state came from starting with parallel or opposed spins."]}, "run_times": {"relaxation_and_ground_state": ["The learned potential PET-OMat, first guess at the structure, which DFT may not use (9 atoms): 10 s on 4 vCPUs (AMD EPYC).", "r²SCAN single point, 20 runs (9 atoms): from 13 s (224 k-points, light settings) to 33 s (576 k-points) on 4 vCPUs (AMD EPYC), summing to 7.0 min.", "r²SCAN single point, 9 runs (18 atoms, spin-polarised, light settings): from 17 s (112 k-points) to 37 s (162 k-points) on 16 vCPUs (AMD EPYC), summing to 3.5 min.", "r²SCAN relaxation, 4 runs (9 atoms): from 12 s (224 k-points, 5 steps) to 27 s (576 k-points, 5 steps) on 16 vCPUs (AMD EPYC), summing to 69 s.", "r²SCAN relaxation (9 atoms, 96 k-points, 4 steps): 19 s on 4 vCPUs (AMD EPYC).", "r²SCAN single point with band energies (9 atoms, 300 k-points, bands at 247 k-points): 14 s on 16 vCPUs (AMD EPYC).", "Together these used 1.8 vCPU-hours."]}}